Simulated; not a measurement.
{"formula": "Ca3SbBO3", "space_group": "P6_3/mmc", "property": "band gap", "method": {"name": "HSE06, without phonons or spin–orbit coupling, but for the values that name the coupling", "program": "dft", "known_error": "In our tests on 150 semiconductors to which it gave 1 to 4 eV, HSE06 missed the measured gap by 0.3 eV on average, and was up to about 1 eV too narrow in ionic ones."}, "notes": ["The change that spin–orbit coupling makes to the gap is from HSE06 made self-consistent with it.", "In our tests on 16 gaps under 4 eV, HSE06 with the coupling was 0.2 eV narrower than measured on average, and it can be 1 eV narrower in an ionic crystal."], "structure": {"cell": {"a": 5.132, "c": 12.781}, "sites": [["Ca", "2b", 0, 0, 0.25], ["Ca", "4f", "1/3", "2/3", 0.6135], ["Sb", "2a", 0, 0, 0], ["B", "2c", "1/3", "2/3", 0.25], ["O", "6h", 0.4879, 0.9758, 0.25]], "relaxed_in": "r²SCAN", "starting_structure": "a calculated one, made by putting other elements into a structure from the Materials Project or the Crystallography Open Database and relaxing it with the learned potential PET-OMat"}, "values": {"band_gap_eV": 2.89, "gap_type": "indirect", "valence_top_at": "Γ", "conduction_bottom_at": "M", "least_direct_gap_eV": 3.22, "least_direct_gap_at": "M", "band_gap_with_spin_orbit_eV": 2.72, "least_direct_gap_with_spin_orbit_eV": 3.06}, "ground_state": {"method": "r²SCAN", "program": "dft", "energy_above_hull_meV_per_atom": 0, "band_gap_eV": 2.55, "band_gap_with_spin_orbit_eV": 2.39, "magnetic_order": "none"}, "run_times": {"this_property": ["HSE06 single point with band energies (16 atoms, 50 k-points, bands at 3 k-points): 25 s on 16 vCPUs (AMD EPYC).", "HSE06 single point (16 atoms, 32 k-points): 11 s on 16 vCPUs (AMD EPYC).", "HSE06+SOC single point (16 atoms, 32 k-points): 63 s on 16 vCPUs (AMD EPYC).", "Together these used 26 vCPU-minutes."]}}